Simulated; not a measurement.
{"formula": "Cu3POSe3", "space_group": "Cm", "property": "piezoelectric response", "method": {"name": "r²SCAN, from the Berry phases and stresses of strained cells, the Born charges and the vibrations at Γ, at 0 K", "program": "dft", "known_error": "In our tests of r²SCAN on three crystals like wurtzite, d₃₃ was 2 to 20% from the measured one, and a soft crystal's coefficients, or those whose electrons' and atoms' parts largely cancel, can be much further off."}, "notes": ["The coefficients are the independent ones of one domain, in Voigt's notation, with x along a and y in the plane of a and b. e is for a held strain, and d for a free crystal.", "The remaining notes are on the crystal's structure and ground state.", "r²SCAN binds monovalent Cu in oxides too weakly against divalent Cu and the metal, by about 0.1 eV for each Cu atom in our test against measurement. So it makes Cu₂O unstable against CuO and Cu, though the real one is stable.", "r²SCAN puts Cu's and Ag's filled d levels too high, so such a compound's gap is typically 0.6 to 1.1 eV too narrow, and can close."], "values": {"largest_longitudinal_e_C_per_m2": 0.9, "largest_longitudinal_d_pC_per_N": 11.1, "largest_shear_d_pC_per_N": 12.8, "size_of_hydrostatic_d_pC_per_N": 8.2, "largest_longitudinal_g_mV_m_per_N": 111, "largest_thickness_coupling_k2_percent": 8.2, "largest_shear_thickness_coupling_k2_percent": 2.8, "largest_clamped_film_e31f_C_per_m2": 0.32, "largest_harvesting_figure_GPa": 1.1, "e_C_per_m2": {"e11": -0.41, "e12": -0.02, "e13": -0.21, "e15": 0.3, "e24": 0.2, "e26": 0.02, "e31": 0.52, "e32": 0.2, "e33": 0.44, "e35": -0.18}, "d_pC_per_N": {"d11": -5.5, "d12": 2.7, "d13": -0.5, "d15": 9.9, "d24": 7.6, "d26": 7.3, "d31": 5.6, "d32": -1.8, "d33": 3.7, "d35": -4.5}, "elastic_constants_GPa": {"C11": 73.9, "C12": 32.2, "C13": 35.9, "C22": 119, "C23": 45.1, "C33": 73.9, "C44": 34.1, "C55": 29.6, "C66": 12.3, "C15": -7.0, "C25": -14.2, "C35": -9.5, "C46": -8.8}}, "structure": {"cell": {"a": 8.215, "b": 7.454, "c": 6.353, "beta": 129.07}, "sites": [["Cu", "2a", 0, 0, 0], ["Cu", "4b", 0.1694, 0.282, 0.5932], ["P", "2a", 0.6441, 0, 0.1264], ["O", "2a", 0.5835, 0, 0.31], ["Se", "2a", 0.9981, 0, 0.364], ["Se", "4b", 0.0346, 0.264, 0.8372]], "relaxed_in": "r²SCAN", "starting_structure": "a calculated one from the Open Quantum Materials Database"}, "ground_state": {"method": "r²SCAN", "program": "dft", "energy_above_hull_meV_per_atom": 122, "magnetic_order": "none"}, "notes_on_the_results": {"notes": ["The longitudinal e is largest in size along (x, y, z) = (−0.76, 0.00, 0.65), at +0.90 C/m². Of that, −0.49 comes from the electrons with the atoms held, and +1.39 from the atoms' shifts.", "A plate's most nearly longitudinal thickness vibration has a coupling k² of up to 8.2%, with the plate's normal along (x, y, z) = (−0.81, 0.00, 0.58). Along it, the static permittivity with the cell held is 10.3, and the stiffness against stretching is 98 GPa. A shear thickness vibration's k² is up to 2.8%, with the normal along (x, y, z) = (−0.62, 0.58, 0.52). Its motion is along (x, y, z) = (0.64, 0.74, −0.22), with an e of 0.30 C/m² in size and a stiffness at zero field of 29.6 GPa. The static permittivity along that normal is 12.0.", "In a film that its substrate holds in the plane, the transverse coefficient e₃₁,f, which is the charge on its faces for a stretch in the plane, is up to 0.32 C/m² in size, with the film's normal along (x, y, z) = (−0.92, 0.00, 0.39). With that normal, e₃₁,f is −0.32 C/m² for a stretch along (x, y, z) = (0.00, 1.00, 0.00), against −0.12 for one across that. Of the −0.32, +0.47 comes from the electrons with the atoms held, and −0.79 from the atoms' shifts. The harvesting figure e₃₁,f²/ε is up to 1.1 GPa, with the normal along (x, y, z) = (−0.93, 0.00, 0.36), where the film's relative permittivity is 10.7.", "In size, the largest longitudinal d is 11.1 pC/N, along (x, y, z) = (−0.82, 0.00, 0.57). The largest voltage coefficient g of a plate with electrodes on its faces, which is d over the free crystal's permittivity, both along its normal, is 111 mV m/N, along (x, y, z) = (−0.85, 0.00, 0.52). The largest shear coefficient of any cut is 12.8 pC/N in size, with the field along (x, y, z) = (−0.82, 0.54, 0.19), and the shear in a plane that contains the field. The hydrostatic coefficient, which is the polarisation that an equal pressure on all sides gives, is 8.2 pC/N in size."]}, "run_times": {"this_property": ["r²SCAN DFPT Γ-point phonons, permittivity and Born charges with their ground state (8 atoms, 252 k-points, further k-points of its own for the field's response): 2.5 min on 16 vCPUs (AMD EPYC).", "r²SCAN single point with Berry-phase polarisation, 7 runs (8 atoms, 8×8×8 k-mesh): 30 to 74 s each on 16 vCPUs (AMD EPYC), summing to 6.4 min.", "r²SCAN single point with Berry-phase polarisation, 2 runs (8 atoms, 8×8×8 k-mesh): 1.8 to 2.3 min each on 4 vCPUs (AMD EPYC).", "Together these used 2.6 vCPU-hours."]}}